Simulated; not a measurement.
{"formula": "FeNi4Zn", "space_group": "C2/m", "property": "electric field gradients and quadrupole couplings", "method": {"name": "r²SCAN", "program": "our DFT code", "known_error": "In our tests on 74 crystals, none a known magnet or with a U, 83 quadrupole couplings lay typically 10% from the measured ones, but small ones can be far off, and in four salts with nearly degenerate d orbitals Fe's Mössbauer splittings were mostly 1.6 to 3 times too large."}, "notes": ["The gradients are for atoms at rest. Vzz is the tensor's principal value of largest size. A coupling is the size of eQVzz/h, for the isotope's tabulated quadrupole moment Q (Stone, IAEA, INDC(NDS)-0833, 2021). A site's number counts its element's sites in the structure's order.", "The gradients are those of the magnetic state, whose order, uneven filling of the orbitals or slight distortion can give a site a gradient or an asymmetry that the structure's symmetry forbids. Where it makes a site's atoms differ, the largest is given. An NQR line leaves out the hyperfine field of that order, which would split it.", "The remaining notes are on the crystal's structure and ground state.", "r²SCAN puts the magnetic metals Cr, Fe and Co too low in energy beside many of their compounds, so one that has been made can seem unstable, most of all where that element is among its competing phases.", "r²SCAN can give a metal moments that are too large, or that the real one lacks, and can choose the wrong order."], "caution": "Some of these results are doubtful; see the notes after them.", "values": {"sites": {"Fe": {"Vzz_1e21_V_per_m2": 1.81, "asymmetry": 0.5}, "Ni1": {"Vzz_1e21_V_per_m2": 1.12, "asymmetry": 0.74, "isotope": "61Ni", "quadrupole_coupling_size_MHz": 4.37, "highest_NQR_line_MHz": 2.38}, "Ni2": {"Vzz_1e21_V_per_m2": -1.27, "asymmetry": 0.75, "isotope": "61Ni", "quadrupole_coupling_size_MHz": 4.96, "highest_NQR_line_MHz": 2.7}, "Zn": {"Vzz_1e21_V_per_m2": 2.54, "asymmetry": 0.11, "Vzz_axis": "along b (towards a neighbouring Zn)", "isotope": "67Zn", "quadrupole_coupling_size_MHz": 7.48, "highest_NQR_line_MHz": 2.24}}}, "structure": {"cell": {"a": 8.357, "b": 2.536, "c": 6.903, "beta": 114.43}, "sites": [["Fe", "2a", 0, 0, 0], ["Ni", "4i", 0.3327, 0, 0.1618], ["Ni", "4i", 0.3324, 0, 0.6698], ["Zn", "2c", 0, 0, 0.5]], "relaxed_in": "r²SCAN", "starting_structure": "a calculated one from the Alexandria database"}, "ground_state": {"method": "r²SCAN", "program": "our DFT code", "energy_above_hull_meV_per_atom": 96, "magnetic_order": "ferromagnetic", "kind_of_order_is_decided_in_this_method": false}, "notes_on_the_results": {"notes": ["The gradient at Ni1 and Ni2 is less sure than the known error says. In our repeats of gradients over 0.3 × 10²¹ V/m² that passed our other checks, our DFT code's and VASP's sizes differed by over a quarter at 17 of 48 sites of Ni and 12 of 44 of Ir, against 4% of all others.", "At Fe, Ni1 and Ni2, a coarser mesh of k-points may change the gradient by up to a quarter, or by 0.04 × 10²¹ V/m² where it is small.", "The remaining notes are on the crystal's structure and ground state.", "The magnetic order is undecided, since the lowest states are too close to rank with confidence."]}, "run_times": {"this_property": ["Our DFT code, r²SCAN single point with electric field gradients, 2 runs (6 atoms, spin-polarised): 90 s (6,171 k-points) and 2.0 min (2,904 k-points) on 16 vCPUs."]}}